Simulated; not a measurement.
{"formula": "TlInTe2", "space_group": "I4/mcm", "property": "large polarons", "method": {"name": "r²SCAN+rVV10, by Fröhlich's model and Feynman's solution of it, from the band masses, the Born charges and the vibrations at Γ, with the response to a field in r²SCAN", "program": "dft", "known_error": "In our tests on six simple semiconductors and halides, the electrons' coupling lay within 20% of the value that follows from measurements in five (listed by Devreese, arXiv:cond-mat/0004497) and was half of it in CuCl (whose measured phonon we took from memory), and holes, edges of d or f bands and compounds of Pb, Bi or Po weren't tested."}, "notes": ["Spin–orbit coupling is left out. Where an edge is made of the levels of Tl or In or Te, other than s levels, it can change that carrier's mass severalfold, and the other values change with the mass.", "Masses are in electron masses, at the polar phonons' energy from each band edge, and α is the Fröhlich coupling. The model leaves out short-range forces, which can trap a carrier whatever its α.", "Here k is in the reciprocal vectors of the cell that is given.", "The remaining notes are on the crystal's structure and ground state.", "Without spin–orbit coupling, a narrow gap in r²SCAN+rVV10 of a compound of Sb, Te, Hg or Tl can be too wide as well as too narrow."], "caution": "Some of these results are doubtful; see the notes after them.", "values": {"electron_frohlich_coupling": null, "electron_polaron_binding_meV": null, "electron_polaron_mass_m_e": null, "hole_frohlich_coupling": null, "hole_polaron_binding_meV": null, "hole_polaron_mass_m_e": null, "mean_longitudinal_polar_phonon_meV": null}, "structure": {"cell": {"a": 8.524, "c": 7.22}, "sites": [["Tl", "4a", 0, 0, 0.25], ["In", "4b", 0, 0.5, 0.25], ["Te", "8h", 0.1803, 0.6803, 0]], "relaxed_in": "r²SCAN+rVV10", "starting_structure": "a measured one from the Crystallography Open Database"}, "ground_state": {"method": "r²SCAN+rVV10", "program": "dft", "energy_above_hull_meV_per_atom": 0, "magnetic_order": "none"}, "notes_on_the_results": {"notes": ["A polar vibration is so soft that the coupling depends on small errors in the forces. The lowest polar one lies at 22 cm⁻¹, and its kinetic energy is 64% Tl, 24% Te and 11% In. Adding (2.5 meV)² to the square of each vibration's energy changes the coupling by more than our limit of 8%.", "ε∞ is 11.22 and ε₀ is 30.1, and 1/ε∞ − 1/ε₀, as a mean over directions, is 0.0548. The longitudinal polar modes that screen most lie between 4 and 21 meV. One mean stands for them only roughly. Of all this, only ε∞ counts as a value.", "Electrons, at a point near k = (0.5, 0.5, 0.26): the conductivity mass is 0.18, and α uses ⟨√m⟩² = 0.19. Summed over the polar modes, α is 0.94, and with a mean phonon of 10 meV the length √(ħ/2mω) is 46.3 Å. The polaron is bound by 9.1 meV, and its mass is 0.22. None of these numbers for the electrons counts as a value, since they rest on that soft vibration.", "Holes, at the zone-boundary point k = (1, 0, 0): the conductivity mass is 0.38, and α uses ⟨√m⟩² = 0.43. Summed over the polar modes, α is 1.46, and with a mean phonon of 9 meV the length √(ħ/2mω) is 31.0 Å. The polaron is bound by 13.9 meV, and its mass is 0.51. With the band's anisotropy, the coupling is taken to add to the polaron's mass as α = 1.65 would in a round band. By direction and band, the masses run from about 0.27 to 1.4 or more, so one mass stands for them only roughly. None of these numbers for the holes counts as a value, since they rest on that soft vibration.", "With so narrow a calculated gap, ε∞ and a light band's mass can be far off, and the polarons' values with them."]}, "run_times": {"this_property": ["r²SCAN+rVV10 finite-difference Γ-point phonons with their ground state (8 atoms, 5×5×5 k-mesh): 34 s on 16 vCPUs (AMD EPYC).", "r²SCAN+rVV10 finite-difference Γ-point phonons with their ground state (8 atoms, 7×7×7 k-mesh): 5.5 min on 4 vCPUs (Intel Xeon 6975P-C).", "r²SCAN DFPT permittivity and Born charges with their ground state (8 atoms, 5×5×5 k-mesh, further k-points of its own for the field's response): 53 s on 4 vCPUs (AMD EPYC 9R45).", "r²SCAN+rVV10 single point with band energies (8 atoms, 5×5×5 k-mesh, bands at 99 k-points): 9 s on 16 vCPUs (AMD EPYC).", "r²SCAN+rVV10 single point with band energies, 3 runs (8 atoms, 5×5×5 k-mesh): from 12 s (bands at 10 k-points) to 21 s (bands at 49 k-points) on 4 vCPUs (AMD EPYC), summing to 47 s.", "Together these used 40 vCPU-minutes."]}}